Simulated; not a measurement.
{"formula": "YAsS", "space_group": "P4/nmm", "property": "optical response and colour of a metal", "method": {"name": "r²SCAN", "program": "dft", "known_error": "In our tests on 21 metals, its reflectance near 633 nm missed the measured one by 4 percentage points in the median, but by 19 to 28 in copper, TiN and AuAl₂, and in an earlier test by 38 in VN."}, "notes": ["The spectrum is that of independent particles, without local fields or spin–orbit coupling. The free electrons' damping isn't calculated, but taken as 0.1 eV. The transitions between bands are smeared by 0.1 eV, and their lifetimes, which would smooth peaks and dips, are left out.", "The lowest plasmon is taken as the first energy at which ε₁ rises through zero with an ε₂ under 2, or under 5 if that zero is sharp. The strongest peak of energy loss can lie far higher. Over 8 eV ε₁ often grazes zero, so the plasmon can be many eV wide, and another zero could have counted. Its energy hasn't been tested against measurement."], "structure": {"origin_choice": 2, "cell": {"a": 3.815, "c": 8.521}, "sites": [["Y", "2c", 0.25, 0.25, 0.2907], ["As", "2a", 0.75, 0.25, 0], ["S", "2c", 0.25, 0.25, 0.6259]], "relaxed_in": "r²SCAN", "starting_structure": "a calculated one from the Alexandria database"}, "values": {"unscreened_plasma_energy_of_free_electrons_eV": 5.29, "least_unscreened_plasma_energy_over_polarisations_eV": 0.38, "polarisation_of_plasmon_and_onset": "across c", "lowest_plasmon_eV": 18.06, "interband_onset_eV": null, "reflectance_percent": {"450 nm": 25, "550 nm": 45, "633 nm": 59, "650 nm": 60}, "permittivity_at_633_nm": {"ε1": -2.3, "ε2": 4.2}, "dip_in_reflectance": {"wavelength_nm": 480, "reflectance_percent": 25}, "interband_ε2": {"0.5 eV": 1.2, "0.75 eV": 0.42, "1 eV": 2.9, "1.25 eV": 16, "1.5 eV": 8.1, "2 eV": 3.7, "3 eV": 6.2, "5 eV": 8.3}, "plasmonic_quality_−ε1/ε2_at_633_nm": 0.54, "colour_CIELAB": {"L*": 73, "a*": 9, "b*": 26, "C*": 27}, "sunlight_absorbed_by_an_opaque_piece_percent": 45, "daylight_through_a_10_nm_film_percent": 57, "width_of_hyperbolic_range_eV": 0.93, "absorption_of_a_small_sphere_in_water_um2_per_um3": {"400 to 700 nm": 25, "700 to 1350 nm": 3.8}, "mean_interband_ε2_from_800_to_2500_nm": 6.2}, "ground_state": {"method": "r²SCAN", "program": "dft", "energy_above_hull_meV_per_atom": null, "magnetic_order": "none"}, "notes_on_the_results": {"notes": ["A reflectance is a flat surface's at normal incidence, and the colour is that of its mirror reflection in daylight. They and ε are means over polarisations. The film is free-standing, and the sunlight is AM1.5G. The sphere is far smaller than the wavelength, and a value for a range is a mean over photon energy. The dip is the lowest clear local minimum from 390 to 750 nm, and its place is only rough.", "The crystal is so anisotropic that the film is calculated from the whole tensor of ε, and not from its mean. The film's value is the daylight that passes through flat grains which are much wider than the wavelength, averaged over all their orientations, for unpolarised light that falls face on. A single crystal 10 nm thick would pass 50 to 65%, depending on its orientation. A film whose grains are far smaller than its thickness would pass 57%, by Bruggeman's effective medium. We haven't tested either model of the grains against a measured film, and grains of a size between them can give a value outside both.", "The free electrons' plasma energy is 5.29 eV (6.5 across c and 0.4 along c). The plasmon is given for light polarised across c, where the crystal conducts best. That polarisation's ε₁ first rises through zero at 2.50 eV, but with an ε₂ of 3.4 that is too damped to count as a plasmon. With such a loss a zero counts only if its width is under a fifth of its energy, and this one's width is 0.51 eV. The lowest zero that is sharp, or has little loss, is the plasmon at 18.06 eV.", "Up to 8 eV, the mean ε₂ of the transitions between bands has local peaks of 16 at 1.3 eV and 12 at 4.5 eV. For light polarised across c, the ε₂ of the transitions between bands is already over 1 at 0.3 eV, the lowest energy that is looked at, so no onset is given. But it falls under 1 higher up. Counting only energies below 5 eV, it stays there longest from 0.58 eV, and that stretch ends at 0.88 eV. A clear window, in which it stays under 1 just above the plasmon, is looked for only where the plasmon lies under 5 eV.", "At 633 nm, by axis, ε is −8.1 + 4.4i across c and 9.4 + 3.9i along c. Depending on the polarisation, it reflects 75% across c and 28% along c, a contrast of 46 points by the unrounded values.", "Between 0.5 and 5 eV, a small sphere of it in water absorbs with its most prominent peak at 2.25 eV, where its cross-section for each volume is 49 μm² per μm³ and ε is −3.3 + 3.3i for the polarisation that absorbs most. The sphere's plasmon needs ε₁ near −3.5 and a small ε₂.", "From 1.31 eV to 2.24 eV the crystal is hyperbolic: ε₁ is negative for one polarisation and positive for another, and in both larger in size than ε₂. The loss matters least at 1.72 eV, where ε is −14 + 6.5i across c and 10 + 4.0i along c. Its lower end is set by the negative ε₁, and just beyond it ε is −22 + 23i across c. Its upper end is set by the negative ε₁, and just beyond it ε is −3.3 + 3.3i across c. The next widest such range is from 0.30 to 1.09 eV."]}, "run_times": {"this_property": ["r²SCAN single point with independent-particle optics (6 atoms, 486 k-points, 79 bands, k·p interpolation between the k-points): 50 s on 4 vCPUs (Intel Xeon)."]}}